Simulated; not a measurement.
{"formula": "CuAlSe2", "space_group": "I-42d", "property": "thermal expansion", "method": {"name": "the quasi-harmonic approximation to first order (Grüneisen's relation), by finite displacements in r²SCAN", "program": "The DFT code for the forces and stresses, with our own scripts for the phonons and their sums", "known_error": "In our test of r²SCAN on 31 insulators without moments, mostly simple and all bonded in three dimensions, the mean coefficient near 300 K was typically 9% from the measured one, and nine in ten were within 20%, while the seven whose axes were compared, all uniaxial, were typically 1 × 10⁻⁶/K off along an axis and 4 at worst, which a crystal that expands more may exceed."}, "notes": ["The phonons are frozen waves at 3 special wavevectors, in supercells of up to 32 atoms, with the crystal pulled and pushed by up to 0.8%.", "The modes and the stiffness are kept as at 0 K, so above 300 K a real crystal's coefficient usually rises further than these do.", "The full quasi-harmonic approximation, which lets the crystal soften as it swells and here, as a simplification, takes each frequency as a straight line in the strain, tends to overshoot in insulators.", "The listed modes are at the volume of 0 K, and their Grüneisen parameters are for pressure from all sides. A single mode's is less sure than a group's, above all at a low frequency.", "Left out are defects, melting and other changes of phase, and any anharmonicity beyond the modes' shift with strain.", "A mean coefficient is over the directions, and at one temperature unless a range is named. The bulk moduli are Reuss's bound. Those at 0 and 300 K are the static lattice's at those temperatures' volumes, so they have only the softening that comes from swelling. The modes are grouped by frequency, and their Grüneisen parameters are weighted by heat capacity. Those, the thermal pressures and any compliances are at the volume of 0 K with zero-point motion, and the mean coefficient is the thermal pressure over three times the modulus there.", "Wavevectors q are in the reciprocal axes of the conventional cell.", "The remaining notes are on the crystal's structure and ground state.", "r²SCAN puts Cu's and Ag's filled d levels too high, so such a compound's gap is typically 0.6 to 1.1 eV too narrow, and can close."], "structure": {"cell": {"a": 5.595, "c": 11.049}, "sites": [["Cu", "4a", 0, 0, 0], ["Al", "4b", 0, 0, 0.5], ["Se", "8d", 0.2526, 0.25, 0.125]], "relaxed_in": "r²SCAN", "starting_structure": "a measured one from the Crystallography Open Database"}, "values": {"mean_linear_expansion_at_300_K_1e-6_per_K": 8.8, "expansion_by_axis_at_300_K_1e-6_per_K": {"a": 10.5, "b": 10.5, "c": 5.4}, "thermal_pressure_by_axis_at_300_K_MPa_per_K": {"a": 1.9, "b": 1.9, "c": 1.8}, "compliances_at_0_K_per_TPa": {"S11 + S12": 12.1, "S13": -7.22, "S33": 18.8}, "mean_linear_expansion_by_temperature_1e-6_per_K": {"100 K": 4.6, "200 K": 7.8, "300 K": 8.8, "400 K": 9.2, "500 K": 9.4, "700 K": 9.6, "1000 K": 9.7, "1300 K": 9.8}, "mean_linear_expansion_from_300_to_1000_K_1e-6_per_K": 9.5, "fully_quasi_harmonic_expansion_at_300_K_1e-6_per_K": 9.2, "mean_gruneisen_parameter_at_300_K": 1.06, "mean_frequency_by_third_of_the_modes_cm-1": {"lowest": 75, "middle": 167, "highest": 316}, "gruneisen_parameter_by_third_of_the_modes": {"lowest": -0.1, "middle": 2.0, "highest": 1.3}, "part_of_mean_expansion_by_third_of_the_modes_1e-6_per_K": {"lowest": -0.3, "middle": 5.8, "highest": 3.3}, "thermal_pressure_at_300_K_MPa_per_K": 1.9, "zero_point_swelling_percent_of_volume": 0.49, "volume_at_300_K_Å3_per_atom": 21.83, "density_at_300_K_g_per_cm3": 4.73, "static_bulk_modulus_GPa": 72, "bulk_modulus_at_0_K_GPa": 71, "bulk_modulus_at_300_K_GPa": 69, "heat_capacity_at_constant_pressure_at_300_K_J_per_K_mol_atoms": 23.1, "specific_heat_at_300_K_J_per_g_K": 0.373, "calculated_wavevectors": [{"at": "q = (0, 0, 1/2)", "percent_of_zone": 25.0, "modes_as_cm-1_and_gruneisen_parameter": [[41, -0.2], [41, -0.2], [62, 1.3], [65, -0.8], [65, -0.8], [87, 0.5], [93, 0.1], [104, -0.2], [104, -0.2], [160, 2.4], [160, 2.4], [171, 1.4], [180, 1.98], [184, 2.7], [184, 2.7], [186, 2.14], [195, 1.6], [208, 1.33], [331, 1.55], [331, 1.55], [366, 1.15], [368, 1.06], [368, 1.06], [370, 1.17]]}, {"at": "q = (1/2, 0, 0)", "percent_of_zone": 50.0, "modes_as_cm-1_and_gruneisen_parameter": [[57, -0.6], [61, -0.2], [63, -0.4], [73, -0.1], [89, 0.8], [93, -0.1], [98, 0.5], [109, 0.4], [121, 1.7], [145, 1.6], [157, 1.3], [165, 2.4], [172, 2.46], [186, 2.13], [188, 2.26], [192, 2.39], [192, 1.74], [202, 1.35], [330, 1.48], [334, 1.55], [350, 1.25], [358, 1.22], [358, 1.17], [386, 1.01]]}, {"at": "q = (1/2, 1/2, 1/2)", "percent_of_zone": 25.0, "modes_as_cm-1_and_gruneisen_parameter": [[57, -0.7], [57, -0.7], [64, -0.4], [64, -0.4], [74, 0.0], [74, 0.0], [93, -0.2], [93, -0.2], [146, 2.0], [146, 2.0], [161, 1.7], [161, 1.7], [180, 2.56], [180, 2.56], [184, 2.04], [184, 2.04], [207, 1.52], [207, 1.52], [336, 1.47], [336, 1.47], [356, 1.23], [356, 1.23], [371, 1.09], [371, 1.09]]}]}, "measured": ["Measured: bulk modulus 84 GPa (chalcopyrite).", "Measured: density 4.7 g/cm³ (chalcopyrite).", "Measured: volume 21.54 Å³/atom (diffraction)."], "ground_state": {"method": "r²SCAN", "program": "dft", "energy_above_hull_meV_per_atom": 0, "magnetic_order": "none"}, "notes_on_the_results": {"notes": ["As a check, a set that samples the zone more coarsely (2 special wavevectors, in supercells of up to 16 atoms) gives a mean coefficient of 8.7 × 10⁻⁶/K and a mean Grüneisen parameter of 1.05. Along an axis the two sets' coefficients differ by up to 0.1 × 10⁻⁶/K. Both sets were chosen by the learned potentials PET-OMAD and PET-MAD, which give 7.9 and 8.4 × 10⁻⁶/K for the mean coefficient, on structures that the potentials relaxed and DFT didn't.", "In the coarser set of wavevectors, the Grüneisen parameters of the groups of modes differ by up to 0.08, and their mean frequencies by up to 3%.", "Modes with a negative Grüneisen parameter cancel 7% of what the rest adds to the mean coefficient. In the coarser set that share is 9%.", "In DFT the crystal has no imaginary mode at the wavevectors that were calculated for these numbers, near the volume that zero-point motion gives it. It is stable throughout the zone in the learned potentials PET-OMAD, PET-MAD and PET-OMat, on structures that the potentials relaxed and DFT didn't.", "A separate calculation of its harmonic spectrum, by frozen waves, found no imaginary mode at its own wavevectors."]}, "run_times": {"this_property": ["The learned potential PET-OMAD, relaxation, and quasi-harmonic phonons in supercells (8-atom unit cell): 1.8 min on 4 vCPUs (AMD EPYC).", "The learned potential PET-MAD, relaxation, and quasi-harmonic phonons in supercells (8-atom unit cell): 2.8 min on 4 vCPUs (AMD EPYC).", "The learned potential PET-OMat, relaxation, and quasi-harmonic phonons in supercells (8-atom unit cell): 1.8 min on 4 vCPUs (AMD EPYC).", "r²SCAN single point, 12 runs (8 atoms, 147 k-points): 11 to 17 s each on 4 vCPUs (AMD EPYC), summing to 2.6 min.", "r²SCAN single point, 120 runs: from 16 s (16 atoms, 64 k-points) to 70 s (32 atoms, 48 k-points) on 16 vCPUs, summing to 64 min.", "Together these used 18 vCPU-hours."]}}